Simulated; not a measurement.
{"formula": "RuIn4", "space_group": "Im-3m", "property": "Bader charges", "method": {"name": "r²SCAN, with Bader's analysis of the density", "program": "our DFT code", "known_error": "In our tests on over 100 crystals, our DFT code's and VASP's mean charges of an element differed by 0.01 e in the median, and by about 0.3 e at most, in perchlorates, where our DFT code's match a calculation with all the electrons."}, "notes": ["A Bader charge is not an oxidation state: in a salt it's usually smaller, and in an alloy it also counts how the atoms share the space.", "Our own script averages the atoms' charges, and gives any maximum of the density on a bond between two like atoms of a non-metal or metalloid to those atoms.", "Electrons between the atoms, as in an electride, count as an atom's unless the density has a maximum there."], "structure": {"cell": {"a": 6.217}, "sites": [["Ru", "2a", 0, 0, 0], ["In", "8c", 0.25, 0.25, 0.25]], "relaxed_in": "r²SCAN", "starting_structure": "a calculated one from the Alexandria database"}, "values": {"mean_charges_e": {"Ru": -0.73, "In": 0.18}, "mean_basin_volumes_Å3": {"Ru": 20.3, "In": 24.9}}, "ground_state": {"method": "r²SCAN", "program": "our DFT code", "energy_above_hull_meV_per_atom": 71, "magnetic_order": "none"}, "run_times": {"this_property": ["Our DFT code, r²SCAN single point with Bader charges (5 atoms, 9×9×9 k-mesh): 12 s on 4 vCPUs (Intel Xeon)."]}}